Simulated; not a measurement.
{"formula": "SrNi2V2O8", "space_group": "R-3", "property": "Bader charges", "method": {"name": "r²SCAN+U (U = 2.4 eV on Ni and 1 eV on V), with Bader's analysis of the density", "program": "our DFT code", "known_error": "In our tests on over 100 crystals, our DFT code's and VASP's mean charges of an element differed by 0.01 e in the median, and by about 0.3 e at most, in perchlorates, where our DFT code's match a calculation with all the electrons."}, "notes": ["Sites are numbered by element in the order of the structure's list, and are given only where an element's atoms differ by 0.05 e or more.", "A Bader charge is not an oxidation state: in a salt it's usually smaller, and in an alloy it also counts how the atoms share the space.", "Our own script averages the atoms' charges, and gives any maximum of the density on a bond between two like atoms of a non-metal or metalloid to those atoms.", "The remaining notes are on the crystal's structure and ground state.", "In our tests on oxides of divalent Mn or Ni, the gap in r²SCAN with a U was mostly too narrow, by up to 1.8 eV.", "r²SCAN+U can choose the wrong magnetic order, or give one to a crystal that really has none."], "values": {"mean_charges_e": {"Sr": 1.7, "Ni": 1.39, "V": 2.24, "O": -1.12}, "charges_of_unlike_sites_e": {"O1": -1.03, "O2": -1.15}, "mean_basin_volumes_Å3": {"Sr": 17.6, "Ni": 8.4, "V": 7.3, "O": 13.2}}, "structure": {"cell": {"a": 4.999, "c": 21.489}, "sites": [["Sr", "3a", 0, 0, 0], ["Ni", "6c", 0, 0, 0.1706], ["V", "6c", 0, 0, 0.4208], ["O", "6c", 0, 0, 0.3438], ["O", "18f", 0.0092, 0.3264, 0.1112]], "relaxed_in": "r²SCAN+U (U = 2.4 eV on Ni and 1 eV on V)", "starting_structure": "a calculated one from the Open Quantum Materials Database"}, "ground_state": {"method": "r²SCAN+U", "program": "our DFT code", "energy_above_hull_meV_per_atom": 27, "magnetic_order": "antiferromagnetic"}, "notes_on_the_results": {"notes": ["The remaining notes are on the crystal's structure and ground state.", "The crystal lies 27 meV per atom above another structure of this formula, a measured one (COD 2002120) in space group I4_1cd."]}, "run_times": {"this_property": ["Our DFT code, r²SCAN+U single point with Bader charges (13 atoms, 256 k-points, spin-polarised): 24 s on 16 vCPUs (AMD EPYC)."]}}